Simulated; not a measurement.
{"formula": "Rb3Ba2US6", "space_group": "C2/m", "property": "effective masses", "method": {"name": "r²SCAN+rVV10 without spin–orbit coupling or phonons, as the bare bands' conductivity masses, averaged over each edge's carriers at 300 K", "program": "The DFT code and BoltzTraP2 26.3.1"}, "notes": ["A carrier's mass is the harmonic mean over directions.", "The distance to the next band is the least at one k-point, among the states within 0.1 eV of the edge.", "A density-of-states mass is that of one band with both spins which would hold as many carriers.", "The moments are held in their order, which a real crystal may have lost at 300 K. Another order, even of nearly the same energy, can halve or double a heavy mass.", "Values are capped at 50 mₑ. A heavier mass is only rough, and the interpolation's noise can make it far too light.", "In reality an actinide's 5f bands are much changed by spin–orbit coupling and by correlation, which are left out, so the figures for any edge that is made of them are only a rough guide.", "Coordinates of k are in the reciprocal axes of the conventional cell.", "The remaining notes are on the crystal's structure and ground state.", "A partly filled 5f shell has several states in r²SCAN, and a calculation can end in one that is up to 0.1 eV per atom above the lowest, with another gap and another ranking of the magnetic orders.", "The ground state's moments on uranium are the spins alone, without the orbital moments that spin–orbit coupling brings. The real moments on uranium, and their order, may be quite different, or they may vanish.", "r²SCAN puts the filled 5f levels of uranium too high and the empty ones too low, so the real gap may be much wider than r²SCAN's.", "With spin–orbit coupling a gap in r²SCAN+rVV10 is usually too narrow, so it needn't be nearer the real one than the gap without.", "r²SCAN+rVV10 can choose the wrong magnetic order, or give one to a crystal that really has none."], "caution": "Some of these results are doubtful; see the notes after them.", "values": {"electron_mass_mₑ": 6.1, "electron_masses_by_direction_mₑ": {"at 10° from [101]": 5.8, "along b": 6.2, "at 12° from [10−1]": 6.3}, "electron_density_of_states_mass_mₑ": 5.5, "effective_density_of_conduction_states_at_300_K_per_cm3": 3.3e+20, "conduction_bottom_at": "zone-boundary point k = (0, 0, 0.5)", "distance_to_the_next_conduction_band_of_its_spin_eV": 0.0, "distance_to_the_conduction_bottom_of_the_other_spin_eV": 0.48, "hole_mass_mₑ": "over 50", "hole_masses_by_direction_mₑ": {"at 3° from a": "over 50", "along b": "over 50", "at 3° from the normal to the ab plane": "over 50"}, "hole_density_of_states_mass_mₑ": 19, "effective_density_of_valence_states_at_300_K_per_cm3": 2.2e+21, "valence_top_at": "Γ", "distance_to_the_next_valence_band_of_its_spin_eV": 0.5, "distance_to_the_valence_top_of_the_other_spin_eV": 0.56}, "structure": {"cell": {"a": 7.648, "b": 13.206, "c": 7.937, "beta": 108.85}, "sites": [["Rb", "2a", 0, 0, 0], ["Rb", "4g", 0, 0.328, 0], ["Ba", "4h", 0, 0.1662, 0.5], ["U", "2d", 0, 0.5, 0.5], ["S", "4i", 0.283, 0, 0.7022], ["S", "8j", 0.211, 0.3564, 0.7021]], "relaxed_in": "r²SCAN+rVV10", "starting_structure": "a calculated one from the Alexandria database"}, "ground_state": {"method": "r²SCAN+rVV10", "program": "dft", "energy_above_hull_meV_per_atom": 0, "magnetic_order": "ferromagnetic", "kind_of_order_is_decided_in_this_method": false}, "notes_on_the_results": {"notes": ["The valence band comes within 0.02 eV of its top at the zone-boundary point k = (0, 0, 0.5) too.", "Holes, whose edge lies at Γ: 2100 mₑ at 3° from a, 2500 along b and 5200 at 3° from the normal to the ab plane, with a harmonic mean of 2800. Their band comes within 0.02 eV of that edge at the zone-boundary point k = (0, 0, 0.5), where the gap counts as direct. Their density-of-states mass, that of one band with both spins which would hold as many carriers as all their valleys do, is 19.5 mₑ. At the edge's own wavevector, the next band of its spin lies 0.57 eV lower. Among the states within 0.1 eV of the edge, that vertical distance falls to about 0.50 eV. The other spin's edge lies about 0.56 eV lower.", "HSE06 puts the valence top at zone-boundary point k = (0.5, 0.5, −0.5), so the holes' masses may differ from these.", "The gap of these bands, 1.42 eV, is well under HSE06's, 2.72, so their edges may be other states than the real ones, or have other shapes.", "The remaining notes are on the crystal's structure and ground state.", "The magnetic order is undecided, since the lowest states are too close to rank with confidence. The spins lie 7.6 Å or more apart and hardly couple, so they would be paramagnetic at all but the lowest temperatures."], "on_the_method": {"known_error": "We have no test on magnets or on bands as narrow as its electrons' and holes', whose masses depend strongly on the functional, and whose real carriers often hop as small polarons."}}, "run_times": {"this_property": ["r²SCAN+rVV10 single point with band energies, 5 runs (12 atoms, 128 k-points, spin-polarised): from 21 s (bands at 52 k-points) to 97 s (bands at 320 k-points) on 16 vCPUs, summing to 3.6 min.", "BoltzTraP2, band interpolation and Boltzmann transport (12 atoms, 8 bands, 357 irreducible k-points): 7 s on 4 vCPUs (AMD EPYC).", "Together these used 58 vCPU-minutes."]}}